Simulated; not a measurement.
{"formula": "RuO2", "space_group": "Pa-3", "property": "the elastic constants, and the bulk, shear and Young's moduli", "method": {"name": "small strains, starting from the crystal as relaxed in vdW-DF-cx", "program": "VASP 6.6.1", "run_in": "vdW-DF-cx", "as_run": ["VASP strained the relaxed crystal, in vdW-DF-cx."], "in_general": "The cell is strained slightly along each independent direction, its atoms are relaxed, and the elastic constants are read from the stresses, in the ground state's own method and magnetic order. The moduli are Hill's means for a dense polycrystal at 0 K. They say how a perfect crystal gives at first, and nothing of when it yields or breaks. Our DFT code, VASP or ABINIT gives the forces and stresses, and our own scripts fit the constants to them. Outside our DFT code they also relax the atoms, and they correct VASP's stress for its cutoff."}, "notes": ["VASP strained the relaxed crystal, in vdW-DF-cx."], "values": {"bulk_modulus_in_GPa": 307, "shear_modulus_in_GPa": 157, "Young's_modulus_in_GPa": 403}, "structure": {"cell": {"a": 4.831}, "sites": [["Ru", "4a", 0, 0, 0], ["O", "8c", 0.3516, 0.3516, 0.3516]], "relaxed_in": "vdW-DF-cx", "starting_structure": "a calculated one from the Materials Project"}, "notes_on_the_results": {"notes": ["Elastic constants in GPa (atoms relaxed under strains of about 2%): C₁₁ = 493, C₁₂ = 214, C₄₄ = 170.", "A polycrystal, by Hill's mean: bulk modulus 307 GPa, shear modulus 157 GPa, Young's modulus 403 GPa, Poisson's ratio 0.28."]}, "run_times": {"this_calculation": ["The learned potential PET-OMat, finite-difference Hessian to precondition DFT's relaxation, 2 runs (12 atoms): 10 to 11 s each on 4 vCPUs (Intel Xeon).", "VASP, vdW-DF-cx relaxation in a fixed cell for the elastic constants, 2 runs (12 atoms, 12×12×12 k-mesh, 3 steps): 22 to 35 min each on 16 vCPUs.", "Together these used 15 vCPU-hours."]}}